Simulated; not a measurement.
{"formula": "NiB", "space_group": "Pnma", "property": "orbital make-up of the electronic states", "method": {"name": "r²SCAN, with Löwdin's projections of the states", "program": "our DFT code", "known_error": "In our tests on 61 crystals, our DFT code and VASP agreed within 0.05 eV on a centre and 1 point on a share nine times in ten, but another choice of orbitals often changes a share by 10 to 60% of itself, and typically moves a centre by 0.1 eV, or by 0.3 for an early metal's d and 0.7 for a metal's p."}, "notes": ["Our DFT code projects the states on free atoms' orbitals, made orthogonal by Löwdin's method, and our own script averages over energy, so counts and shares are approximate.", "A shell's centre is the mean energy of the middle 80% of its filled states, over all its element's atoms, and its marks are the means around their 10% and 90% points. Its count includes its share of the bonds, so a formally empty shell has one too.", "Energies are from the Fermi level, and states are counted down to −12 eV, or −17 for B 2p. A shell may have gaps between its marks, so its centre is a mean and needn't be a level. Weight in a distant band can pull a mark far out, and the centre too.", "Densities of states are of both spins, and are converged to about 5%, except beside narrow peaks and in dips. Those at the Fermi level are averaged over about 0.1 eV, so beside a steep edge they take in its tail.", "The rest of the states lies in shells that aren't named, such as most elements' outer s, or in no orbital, as between the atoms. Most metals' empty p shells aren't projected on, so their neighbours' counts and shares take in part of that weight."], "caution": "The crystal's structure or ground state is in some doubt; see the notes after the results.", "structure": {"cell": {"a": 5.458, "b": 2.955, "c": 3.93}, "sites": [["Ni", "4c", 0.1793, 0.25, 0.1171], ["B", "4c", 0.0342, 0.25, 0.6165]], "relaxed_in": "r²SCAN", "starting_structure": "a calculated one from the Alexandria database"}, "values": {"filled_shells": {"Ni 3d": {"electrons_per_atom": 8.7, "centre_eV": -2.91, "lower_mark_eV": -5.4, "upper_mark_eV": -1.2}, "B 2p": {"electrons_per_atom": 2.7, "centre_eV": -5.91, "lower_mark_eV": -10.5, "upper_mark_eV": -1.9}}, "states_at_the_fermi_level_per_eV_per_atom": 0.36, "mean_states_per_eV_per_atom_in_ranges_from_the_fermi_level": {"−1.5 to 0 eV": 0.43, "−0.3 to 0 eV": 0.43, "0 to 0.3 eV": 0.32, "0 to 1.5 eV": 0.31}, "shares_at_the_fermi_level_percent": {"Ni 3d": 66, "B 2p": 29, "the rest": 6}, "states_at_the_fermi_level_per_eV_per_atom_of_its_element": {"Ni 3d": 0.48, "B 2p": 0.21}}, "ground_state": {"method": "r²SCAN", "program": "our DFT code", "energy_above_hull_meV_per_atom": 10, "magnetic_order": "none"}, "notes_on_the_results": {"notes": ["Within 1.5 eV of the Fermi level the density of states, per eV and atom and averaged over about 0.1 eV, is highest (1.20) at the lower end of that range. Within 1.5 eV of the Fermi level it is lowest (0.19) at −1.10 eV.", "The remaining notes are on the crystal's structure and ground state.", "Another structure of this formula, a measured one (COD 9008947) in space group Cmcm, lies 8 meV per atom below the crystal."]}, "run_times": {"this_property": ["Our DFT code, r²SCAN single point with density of states (8 atoms, 756 k-points, 4,488-point k-mesh for the density of states): 25 s on 16 vCPUs (Intel Xeon)."]}}